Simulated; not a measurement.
{"formula": "Zr2AlN", "space_group": "R-3m", "property": "relaxed structure and formation energy", "method": {"name": "r²SCAN", "program": "dft", "known_error": "On compounds other than oxides and halides in our tests, it missed measured formation enthalpies by 0.06 eV per atom and volumes by 1.6% on average. Its competing phases and elements may have used any of our builds. Put on one zero, their energies agreed within 0.13 meV per atom in nine of ten, but about one magnetic run in fifty ended in another state."}, "notes": ["A learned potential took the relaxation's first steps, and DFT finished it. No distortion of lower symmetry was looked for, except any that an order of spins or orbitals brings, so the crystal may be unstable against one.", "The hull is built from a list of measured and predicted phases of these elements, in the same method. Most of those were relaxed by a learned potential and then loosely by DFT, which in a few left the potential's cell as it was.", "In our tests the cohesive energies of 22 transition metals missed by 0.4 eV per atom on average, and a compound carries its elements' errors in proportion.", "The states at the Fermi level are averaged over about 0.1 eV.", "The formation energy is relative to ω-Zr (lower in r²SCAN than its usual form), fcc Al and N₂ molecules."], "values": {"formation_energy_eV_per_atom": -1.147, "energy_above_hull_meV_per_atom": 112, "cohesive_energy_eV_per_atom": 6.09, "band_gap_eV": 0.0, "states_at_fermi_level_per_eV_per_atom": 0.36, "unenhanced_sommerfeld_coefficient_mJ_per_K2_per_mol_of_atoms": 0.84, "density_g_per_cm3": 5.65, "volume_Å3_per_atom": 16.42, "magnetic_order": "none", "dimensions_of_bonding": 3, "is_polar": false, "nearest_neighbours_Å": {"Zr–N": 2.27, "Zr–Al": 2.99}, "neighbours": {"Zr": "3 N at 2.27 Å, 3 Al at 2.99 Å and 9 Zr (3 at 3.17 and 6 at 3.24 Å)", "Al": "6 Zr at 2.99 Å and 6 Al at 3.24 Å [cuboctahedron]", "N": "6 Zr at 2.27 Å [NZr₆ octahedron]"}, "lowest_mixture_of_other_formulas": [{"formula": "Zr3AlN", "space_group": "Cmcm", "share_of_atoms": 0.417, "formation_energy_eV_per_atom": -1.095, "structure_is_from": "the Materials Project"}, {"formula": "ZrN", "space_group": "P6_3/mmc", "share_of_atoms": 0.333, "formation_energy_eV_per_atom": -1.953, "structure_is_from": "our own calculations"}, {"formula": "ZrAl2", "space_group": "P6_3/mmc", "share_of_atoms": 0.25, "formation_energy_eV_per_atom": -0.607, "structure_is_from": "the Materials Project"}], "energy_above_that_mixture_meV_per_atom": 112}, "structure": {"cell": {"a": 3.236, "c": 21.738}, "sites": [["Zr", "6c", 0, 0, 0.2257], ["Al", "3a", 0, 0, 0], ["N", "3b", 0, 0, 0.5]], "relaxed_in": "r²SCAN", "before_relaxation": {"source": "a calculated one from the Alexandria database", "space_group": "R-3m", "cell": {"a": 3.254, "c": 21.834}, "sites": [["Zr", "6c", 0, 0, 0.2256], ["Al", "3a", 0, 0, 0], ["N", "3b", 0, 0, 0.5]]}}, "notes_on_the_results": {"notes": ["Through its 3 N, Zr shares edges with 3 Zr, and corners with 9 Zr (Zr–N–Zr 91 to 180°). That count leaves out Al.", "Another structure of this formula, one from the Materials Project in space group P6_3/mmc, lies 55 meV per atom below the crystal. That structure has a formation energy of −1.202 eV per atom and 16.4 Å³ per atom, and is listed with 8 atoms in its primitive cell. On its own mesh of k-points, that structure's gap is zero in r²SCAN.", "The ZrN in the mixture lies 16 meV per atom below a measured form, which is in space group Fm-3m (COD 1538058).", "No lower state came from starting with parallel spins."]}, "run_times": {"relaxation_and_ground_state": ["The learned potential PET-MAD, first guess at the structure, which DFT may not use (4 atoms): 10 s on 4 vCPUs (AMD EPYC).", "r²SCAN single point, 4 runs (4 atoms): from 4 s (578 k-points, light settings) to 8 s (578 k-points, spin-polarised, light settings) on 4 vCPUs (AMD EPYC), summing to 24 s.", "r²SCAN relaxation (4 atoms, 722 k-points, 5 steps): 10 s on 4 vCPUs (AMD EPYC).", "r²SCAN relaxation (4 atoms, 3,267 k-points, 5 steps): 10 s on 16 vCPUs (AMD EPYC).", "r²SCAN single point with band energies (4 atoms, 722 k-points, bands at 319 k-points): 10 s on 4 vCPUs (AMD EPYC).", "Together these used 6.3 vCPU-minutes."]}}